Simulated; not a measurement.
{"formula": "Ba2YbNbO6", "space_group": "Fm-3m", "property": "refractive index and optical absorption", "method": {"name": "r²SCAN by independent particles, moved to HSE06's gap, without excitons, local fields, phonons or spin–orbit coupling", "program": "dft", "known_error": "We have no test on compounds of ytterbium, and in our tests on 54 other crystals with direct gaps over 1.2 eV, it missed the refractive index measured below the gap by 3% on average."}, "notes": ["Spin–orbit coupling, which is left out, splits a partly filled f shell, and may change the gap and this spectrum markedly.", "The onsets share the error of HSE06's gap. We have no test on such magnets, and in our tests on 44 magnetic insulators of 3d metals HSE06 missed the measured gap by 0.7 eV on average.", "Coordinates of k are in the reciprocal axes of the conventional cell.", "The remaining notes are on the crystal's structure and ground state.", "r²SCAN binds trivalent Yb too weakly, by about 0.6 eV for each Yb atom beyond its usual error, and divalent YbCl₂ by 0.4, in our tests against measurement. It also puts Yb's filled 4f levels too high, which narrows the gap of a compound of divalent Yb or closes it.", "Beside the open 4f shell of trivalent Ce, Eu or Yb, the gap in r²SCAN usually opens at the 4f levels, and was 4 to 8 times too narrow in our tests on five oxides.", "With spin–orbit coupling a gap in r²SCAN is usually too narrow, so it needn't be nearer the real one than the gap without.", "r²SCAN can choose the wrong magnetic order, or give one to a crystal that really has none."], "caution": "Some of these results are doubtful; see the notes after them.", "values": {"refractive_index_at_long_wavelengths": 1.93, "electronic_permittivity": 3.73, "refractive_index_at_589_nm": 1.96, "abbe_number": 53, "onset_of_direct_absorption_at_1_per_μm_eV": 4.52, "onset_above_band_gap_eV": 0.0, "onset_of_direct_absorption_at_10_per_μm_eV": 4.6, "direct_absorption_at_589_nm_per_μm": 0, "efficiency_of_an_ideal_solar_cell_0.5_μm_thick_by_direct_absorption_percent": 0.0}, "structure": {"cell": {"a": 8.4}, "sites": [["Ba", "8c", 0.25, 0.25, 0.25], ["Yb", "4a", 0, 0, 0], ["Nb", "4b", 0.5, 0.5, 0.5], ["O", "24e", 0.2624, 0, 0]], "relaxed_in": "r²SCAN", "starting_structure": "a calculated one from the Materials Project"}, "ground_state": {"method": "r²SCAN", "program": "dft", "energy_above_hull_meV_per_atom": 0, "magnetic_order": "ferromagnetic", "kind_of_order_is_decided_in_this_method": false}, "notes_on_the_results": {"notes": ["The shift to HSE06's gap, of 3.47 eV, is probably set by d or f levels. It would then be false for the other transitions, and this spectrum far from the real one.", "Every transition is moved up by 3.47 eV, which makes the least direct gap 4.52 eV, as in HSE06. That is also its band gap.", "The transition across r²SCAN's least direct gap, at a point near k = (0.3, 0.07, 0.07), is forbidden or nearly so: its Kane energy 2|p|²/m is under 0.01 eV. No transition at that point up to 3.0 eV higher has a mean Kane energy of 1 eV. But absorption is strong just above that gap, so the transition across the least direct gap doesn't describe the edge.", "The polarisations' onsets lie close together: their spread, from where one reaches 1 per μm to where all do, is 0.01 eV.", "Up to 12 eV, the mean ε₂, smoothed, has peaks of 0.46 at 4.6 eV, 0.30 at 5.2 eV, 6.1 at 8.7 eV and 5.2 at 11.2 eV.", "The shift exceeds the gap that it corrects, so the strength of the absorption near the edge is uncertain. Where that absorption is strong, the index is uncertain too, even at long wavelengths. In a magnet one shift for all transitions is crude, and those within an ion's own shell, which colour many such crystals, are missing. Its magnetic order, with its orbitals, has less symmetry than the given structure, and so adds to any difference between polarisations. Domains, or warmth, would average that part out. r²SCAN misplaces the f levels of Yb, so the transitions from or to them are unreliable.", "The order of its spins splits polarisations that the given structure makes alike, so the spread of the onsets is unsure, and the birefringence may owe something to that order.", "The remaining notes are on the crystal's structure and ground state.", "A distortion to a lower symmetry strains the crystal by up to 0.2%, which is averaged out in the structure that is given."]}, "run_times": {"this_property": ["HSE06 single point with band energies (10 atoms, 4×4×4 k-mesh, bands at 3 k-points, spin-polarised): 81 s on 16 vCPUs (AMD EPYC).", "r²SCAN single point with independent-particle optics, 2 runs (10 atoms, 7×7×7 k-mesh, spin-polarised): 67 s (1 k-point for the optics, 34 empty bands) and 11 min (52 empty bands) on 4 vCPUs (AMD EPYC).", "Together these used 70 vCPU-minutes."]}}